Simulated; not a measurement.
{"material": "Hf₅Sn₃ on 4H-SiC(0001)", "family": "contacts to silicon carbide", "design": {"semiconductor": "4H-SiC", "face": "(0001)", "contact": "Hf5Sn3"}, "name": "Hf₅Sn₃ on 4H-SiC(0001)", "semiconductor": "4H-SiC", "semiconductor_face": "(0001)", "contact": "Hf5Sn3", "contact_structure": "relaxed from COD 1523285", "contact_space_group": "P6_3/mcm", "spin": "none, so any magnetic order is left out", "terminating_element": null, "segregated_element": null, "method": "Periodic cells of alternating semiconductor and contact, each with two interfaces and its own orientation of the contact, which takes the strain. The learned potential PET-MAD chose each cell's endings and arrangement. Our DFT code then relaxed all but the semiconductor's middle in r²SCAN (PAW, 480 eV). A barrier joins r²SCAN's Fermi level to the bulk's HSE06 band edges through the electrostatic potential in that middle, with spin–orbit coupling in the valence edge. It is the named face's, and the interface energy is the mean of that face's and the opposite one's. The interface energy is against the bulk semiconductor and the strained contact, whose strain energy is the learned potential's, at the chemical potentials given, which are in the middle of any range that is left free, and against the pure element for any added atoms. That with no reservoir has each cell at the potentials that favour it least, of those that the two crystals allow. A relaxation has settled once its forces are under 0.12 eV/Å and the next step promises under 0.03 eV, or once they are under 0.35 eV/Å and two steps have gained under 0.03 eV.", "check_against_measurements": {"summary": "This method failed its comparison with measurements on such contacts. Against 8 published barriers of cleanly laid or reacted contacts on bare 6H-SiC, it was 0.39 eV off (root mean square), and 0.18 eV too high on average. Seven more, on oxygen-covered 3C-SiC, were 0.71 eV too low. Over all 15, the difference between two contacts was 0.51 eV off, which is worse than the 0.41 eV of predicting none, and had the right sign in only 12 of 23 pairs that differ by 0.2 eV or more. Most compounds, and interface energies, are unchecked. The calculated gaps are 0.11 to 0.14 eV under the measured ones in Hara's thesis (Kyoto University). So these values are this method's, and aren't known to be a real contact's.", "properties": {}}, "notes": ["with one cell, the barrier is that of the arrangement found, and another search could give a different one", "on this polar face the barrier is rough, as the potential's slope in the semiconductor's middle is followed in a straight line to the face", "every interface is clean and at 0 K; the search lets the outer 3 to 4 Å of each crystal mix, which for a reactive metal can take up most or all of the contact, as that may be only 11 Å thick", "the search is short and can miss the lowest arrangement, and the barriers have no image lowering or band bending", "the k-mesh is shifted to leave out the zone's centre, so states at a band's very edge aren't sampled; a negative barrier means that the Fermi level lies in the band, and its size is rough", "VASP supplied the band edges' small steps from the k-mesh to the true extrema, and the spin–orbit shift", "the search could add or remove outer atoms, so the element that meets the contact needn't be the one that usually ends this face"], "electron_barrier_eV": 0.98, "hole_barrier_eV": 2.16, "hse06_band_gap_eV": 3.14, "interface_energy_J_per_m2": 1.43, "interface_energy_with_no_reservoir_J_per_m2": 1.64, "values_are": "means over the cells", "cells_without_a_result": 0, "barrier_standard_error_eV": 0.27, "barrier_standard_error_is": "from the 0.27 eV by which such a contact's cells usually scatter", "chemical_potentials_against_the_elements_eV": {"Si": -0.36, "C": -0.36, "Hf": -0.38, "Sn": -0.64}, "cells": [{"contact_face": "(0001)", "contact_strains_percent": [-3.2, -3.2], "area_angstrom2": 57.4, "formula": "C63Hf29Si63Sn15", "electron_barrier_eV": 0.98, "hole_barrier_eV": 2.16, "interface_energy_J_per_m2": 1.43, "rough_electron_barrier_at_the_opposite_face_eV": 1.01, "k_mesh": [4, 4, 1], "largest_force_eV_per_angstrom": 0.063, "relaxation_settled": true, "thickest_mixed_layer_angstrom": 0.0, "contact_atoms": 44, "contact_atoms_over_3.6_angstrom_from_the_semiconductors": 30, "structure_from_the_learned_potential": {"lattice_angstrom": [[-1.538, 7.991, 0.0], [-6.152, -5.327, 0.0], [1.583, -2.936, 38.668]], "species": ["Hf", "Hf", "Hf", "Sn", "Sn", "Sn", "Sn", "Hf", "Hf", "Hf", "Hf", "Hf", "Hf", "C", "C", "C", "C", "C", "C", "C", "Si", "Si", "Si", "Si", "Si", "Si", "Si", "C", "C", "C", "C", "C", "C", "C", "Si", "Si", "Si", "Si", "Si", "Si", "Si", "C", "C", "C", "C", "C", "C", "C", "Si", "Si", "Si", "Si", "Si", "Si", "Si", "C", "C", "C", "C", "C", "C", "C", "Si", "Si", "Si", "Si", "Si", "Si", "Si", "C", "C", "C", "C", "C", "C", "C", "Si", "Si", "Si", "Si", "Si", "Si", "Si", "C", "C", "C", "C", "C", "C", "C", "Si", "Si", "Si", "Si", "Si", "Si", "Si", "C", "C", "C", "C", "C", "C", "C", "Si", "Si", "Si", "Si", "Si", "Si", "Si", "C", "C", "C", "C", "C", "C", "C", "Si", "Si", "Si", "Si", "Si", "Si", "Si", "C", "C", "C", "C", "C", "C", "C", "Si", "Si", "Si", "Si", "Si", "Si", "Si", "Hf", "Hf", "Hf", "Hf", "Sn", "Sn", "Hf", "Sn", "Sn", "Sn", "Hf", "Hf", "Hf", "Hf", "Hf", "Hf", "Sn", "Sn", "Sn", "Hf", "Hf", "Hf", "Hf", "Sn", "Hf", "Hf", "Sn", "Sn", "Hf", "Hf", "Hf"], "cartesian_positions_angstrom": [[-3.291, 5.696, -15.117], [-4.866, -2.765, -14.856], [-4.318, 2.674, -14.832], [-7.198, 2.558, -14.848], [-1.559, 3.278, -14.559], [-3.604, -0.189, -14.524], [-1.456, 6.009, -12.836], [-1.5, 0.873, -12.521], [-3.052, -1.83, -12.143], [-6.174, 3.495, -12.13], [-6.129, -1.757, -12.084], [-3.126, 3.595, -12.058], [-4.688, 0.868, -12.068], [-3.062, -0.001, -10.464], [-1.541, 2.676, -10.456], [-4.621, 2.648, -10.41], [-6.166, -5.271, -10.414], [-4.624, -2.673, -10.411], [-3.129, 5.31, -10.372], [-6.095, -0.032, -10.33], [-1.513, -0.879, -9.806], [-3.048, 1.757, -9.789], [-1.539, 4.479, -9.769], [-6.192, 1.76, -9.766], [-6.185, -3.548, -9.744], [-4.583, -0.902, -9.714], [-4.64, 4.427, -9.709], [-3.074, 1.772, -7.899], [-1.538, -0.888, -7.898], [-1.541, 4.434, -7.879], [-6.158, 1.778, -7.878], [-6.157, -3.538, -7.864], [-4.627, 4.428, -7.846], [-4.592, -0.898, -7.845], [-1.54, 0.883, -7.246], [-4.612, 0.89, -7.245], [-1.544, 6.214, -7.246], [-3.075, 3.543, -7.242], [-6.151, -1.772, -7.231], [-3.061, -1.779, -7.227], [-6.164, 3.548, -7.227], [-1.54, 0.885, -5.357], [-3.074, 3.547, -5.356], [-6.152, -1.773, -5.347], [-1.539, 6.214, -5.358], [-3.069, -1.778, -5.344], [-4.613, 0.891, -5.357], [-6.157, 3.55, -5.346], [-6.156, -3.551, -4.721], [-1.539, 4.44, -4.722], [-4.611, -0.886, -4.722], [-6.154, 1.774, -4.722], [-1.535, -0.889, -4.719], [-3.075, 1.774, -4.722], [-4.613, 4.436, -4.721], [-6.152, -3.552, -2.836], [-1.538, 4.44, -2.836], [-4.614, -0.888, -2.836], [-6.152, 1.776, -2.836], [-1.538, -0.888, -2.836], [-3.076, 1.776, -2.836], [-4.614, 4.44, -2.836], [-4.614, -2.664, -2.205], [-6.152, 0.0, -2.205], [-3.076, 0.0, -2.205], [-4.614, 2.664, -2.205], [0.0, 0.0, -2.205], [-1.538, 2.664, -2.205], [-3.076, 5.327, -2.205], [-4.614, -2.664, -0.312], [-6.152, 0.0, -0.312], [-3.076, 0.0, -0.312], [-4.614, 2.664, -0.312], [0.0, 0.0, -0.312], [-1.538, 2.664, -0.312], [-3.076, 5.327, -0.312], [-6.152, -3.552, 0.312], [-1.538, 4.44, 0.312], [-4.614, -0.888, 0.312], [-6.152, 1.776, 0.312], [-1.538, -0.888, 0.312], [-3.076, 1.776, 0.312], [-4.614, 4.44, 0.312], [-6.152, -3.552, 2.199], [-1.538, 4.44, 2.199], [-4.614, -0.888, 2.199], [-6.152, 1.776, 2.199], [-1.538, -0.888, 2.199], [-3.076, 1.776, 2.199], [-4.614, 4.44, 2.199], [-1.538, 0.888, 2.83], [-3.076, 3.552, 2.83], [-6.152, -1.776, 2.83], [-1.538, 6.215, 2.83], [-3.076, -1.776, 2.83], [-4.614, 0.888, 2.83], [-6.152, 3.552, 2.83], [-1.539, 0.889, 4.733], [-3.076, 3.548, 4.733], [-6.151, -1.771, 4.728], [-1.537, 6.217, 4.732], [-3.074, -1.779, 4.728], [-4.609, 0.89, 4.729], [-6.151, 3.555, 4.728], [-6.153, -3.546, 5.34], [-1.54, 4.439, 5.347], [-4.608, -0.887, 5.34], [-6.147, 1.78, 5.341], [-1.541, -0.889, 5.348], [-3.075, 1.775, 5.359], [-4.612, 4.437, 5.348], [-6.144, 1.784, 7.234], [-6.154, -3.544, 7.233], [-4.606, -0.884, 7.233], [-1.544, 4.437, 7.249], [-1.544, -0.889, 7.25], [-4.609, 4.438, 7.25], [-3.076, 1.778, 7.274], [-6.147, 0.002, 7.839], [-7.687, 2.67, 7.843], [-4.611, -2.66, 7.844], [-3.079, 5.328, 7.877], [-1.53, 2.663, 7.881], [-3.08, -0.002, 7.884], [-4.617, 2.673, 7.89], [-6.146, -0.007, 9.72], [-7.68, 2.675, 9.726], [-4.612, -2.657, 9.732], [-3.092, 5.328, 9.8], [-1.528, 2.655, 9.81], [-3.086, -0.002, 9.815], [-4.615, 2.684, 9.82], [-6.167, 1.755, 10.353], [-1.526, 4.454, 10.357], [-1.513, -0.872, 10.37], [-6.107, -3.546, 10.399], [-4.634, -0.917, 10.404], [-3.076, 1.778, 10.408], [-4.656, 4.48, 10.46], [-4.698, 2.591, 12.499], [-1.538, 2.761, 12.513], [-2.955, 5.365, 12.531], [-3.023, -0.021, 12.543], [-0.079, 0.185, 12.782], [-5.989, -0.055, 12.822], [-4.545, -2.707, 13.158], [-2.516, -1.557, 15.068], [-6.7, -1.571, 15.196], [-6.13, 2.808, 15.201], [-3.402, 3.554, 15.224], [-1.322, 1.044, 15.423], [-4.469, 0.474, 15.458], [-1.544, 6.105, 16.503], [-4.589, -2.753, 16.656], [-4.915, 2.292, 18.147], [-3.651, 4.795, 18.065], [-5.53, -0.468, 18.138], [-6.15, -4.746, 18.112], [-2.69, -0.334, 18.111], [-1.581, 2.907, 18.097], [-4.569, -2.822, 19.591], [-1.554, 6.093, 19.538], [-6.12, 2.714, 21.067], [-4.54, 0.397, 20.996], [-3.426, 3.602, 21.013], [-6.725, -1.594, 20.974], [-2.517, -1.535, 21.058], [-1.195, 0.96, 21.041], [-1.596, 6.04, 22.415], [-4.61, -2.853, 22.753]]}, "structure_relaxed_in_r2scan": {"lattice_angstrom": [[-1.538, 7.991, 0.0], [-6.152, -5.327, 0.0], [1.607, -2.874, 38.695]], "species": ["Hf", "Hf", "Hf", "Sn", "Sn", "Sn", "Sn", "Hf", "Hf", "Hf", "Hf", "Hf", "Hf", "C", "C", "C", "C", "C", "C", "C", "Si", "Si", "Si", "Si", "Si", "Si", "Si", "C", "C", "C", "C", "C", "C", "C", "Si", "Si", "Si", "Si", "Si", "Si", "Si", "C", "C", "C", "C", "C", "C", "C", "Si", "Si", "Si", "Si", "Si", "Si", "Si", "C", "C", "C", "C", "C", "C", "C", "Si", "Si", "Si", "Si", "Si", "Si", "Si", "C", "C", "C", "C", "C", "C", "C", "Si", "Si", "Si", "Si", "Si", "Si", "Si", "C", "C", "C", "C", "C", "C", "C", "Si", "Si", "Si", "Si", "Si", "Si", "Si", "C", "C", "C", "C", "C", "C", "C", "Si", "Si", "Si", "Si", "Si", "Si", "Si", "C", "C", "C", "C", "C", "C", "C", "Si", "Si", "Si", "Si", "Si", "Si", "Si", "C", "C", "C", "C", "C", "C", "C", "Si", "Si", "Si", "Si", "Si", "Si", "Si", "Hf", "Hf", "Hf", "Hf", "Sn", "Sn", "Hf", "Sn", "Sn", "Sn", "Hf", "Hf", "Hf", "Hf", "Hf", "Hf", "Sn", "Sn", "Sn", "Hf", "Hf", "Hf", "Hf", "Sn", "Hf", "Hf", "Sn", "Sn", "Hf", "Hf", "Hf"], "cartesian_positions_angstrom": [[-3.23, 5.73, -15.029], [-4.875, -2.787, -14.791], [-4.294, 2.649, -14.85], [-7.156, 2.527, -14.881], [-1.56, 3.279, -14.616], [-3.612, -0.2, -14.55], [-1.424, 6.085, -12.763], [-1.522, 0.914, -12.473], [-3.091, -1.863, -12.156], [-6.158, 3.533, -12.135], [-6.135, -1.733, -12.102], [-3.142, 3.622, -12.113], [-4.668, 0.875, -12.07], [-3.061, -0.0, -10.456], [-1.545, 2.67, -10.453], [-4.627, 2.647, -10.41], [-6.174, -5.272, -10.39], [-4.632, -2.67, -10.409], [-3.117, 5.314, -10.37], [-6.095, -0.033, -10.315], [-1.519, -0.881, -9.803], [-3.056, 1.766, -9.8], [-1.542, 4.471, -9.776], [-6.193, 1.762, -9.769], [-6.186, -3.546, -9.746], [-4.585, -0.901, -9.721], [-4.636, 4.424, -9.739], [-3.076, 1.773, -7.898], [-1.54, -0.887, -7.891], [-1.541, 4.434, -7.88], [-6.158, 1.781, -7.875], [-6.157, -3.533, -7.86], [-4.628, 4.429, -7.858], [-4.588, -0.897, -7.845], [-1.541, 0.887, -7.251], [-4.612, 0.891, -7.252], [-1.544, 6.216, -7.253], [-3.078, 3.545, -7.252], [-6.15, -1.769, -7.237], [-3.062, -1.781, -7.232], [-6.164, 3.552, -7.236], [-1.54, 0.887, -5.352], [-3.077, 3.549, -5.353], [-6.152, -1.771, -5.344], [-1.539, 6.215, -5.354], [-3.07, -1.779, -5.341], [-4.614, 0.89, -5.354], [-6.157, 3.551, -5.343], [-6.155, -3.55, -4.725], [-1.54, 4.44, -4.726], [-4.611, -0.887, -4.726], [-6.153, 1.775, -4.726], [-1.536, -0.888, -4.724], [-3.076, 1.775, -4.727], [-4.614, 4.437, -4.724], [-6.152, -3.552, -2.836], [-1.538, 4.44, -2.836], [-4.614, -0.888, -2.836], [-6.152, 1.776, -2.836], [-1.538, -0.888, -2.836], [-3.076, 1.776, -2.836], [-4.614, 4.44, -2.836], [-4.614, -2.664, -2.205], [-6.152, 0.0, -2.205], [-3.076, 0.0, -2.205], [-4.614, 2.664, -2.205], [0.0, 0.0, -2.205], [-1.538, 2.664, -2.205], [-3.076, 5.327, -2.205], [-4.614, -2.664, -0.312], [-6.152, 0.0, -0.312], [-3.076, 0.0, -0.312], [-4.614, 2.664, -0.312], [0.0, 0.0, -0.312], [-1.538, 2.664, -0.312], [-3.076, 5.327, -0.312], [-6.152, -3.552, 0.312], [-1.538, 4.44, 0.312], [-4.614, -0.888, 0.312], [-6.152, 1.776, 0.312], [-1.538, -0.888, 0.312], [-3.076, 1.776, 0.312], [-4.614, 4.44, 0.312], [-6.152, -3.552, 2.199], [-1.538, 4.44, 2.199], [-4.614, -0.888, 2.199], [-6.152, 1.776, 2.199], [-1.538, -0.888, 2.199], [-3.076, 1.776, 2.199], [-4.614, 4.44, 2.199], [-1.538, 0.888, 2.83], [-3.076, 3.552, 2.83], [-6.152, -1.776, 2.83], [-1.538, 6.215, 2.83], [-3.076, -1.776, 2.83], [-4.614, 0.888, 2.83], [-6.152, 3.552, 2.83], [-1.542, 0.888, 4.726], [-3.078, 3.549, 4.725], [-6.154, -1.773, 4.722], [-1.54, 6.216, 4.727], [-3.076, -1.778, 4.722], [-4.613, 0.889, 4.723], [-6.154, 3.553, 4.722], [-6.155, -3.549, 5.343], [-1.544, 4.437, 5.35], [-4.612, -0.888, 5.343], [-6.15, 1.778, 5.346], [-1.543, -0.888, 5.35], [-3.079, 1.776, 5.358], [-4.614, 4.437, 5.35], [-6.148, 1.779, 7.228], [-6.156, -3.548, 7.225], [-4.612, -0.888, 7.227], [-1.548, 4.434, 7.241], [-1.547, -0.887, 7.242], [-4.616, 4.438, 7.242], [-3.081, 1.776, 7.262], [-6.152, -0.004, 7.847], [-7.688, 2.667, 7.851], [-4.619, -2.662, 7.859], [-3.085, 5.33, 7.874], [-1.533, 2.656, 7.879], [-3.087, -0.001, 7.886], [-4.621, 2.67, 7.891], [-6.155, -0.016, 9.716], [-7.684, 2.669, 9.723], [-4.621, -2.657, 9.735], [-3.091, 5.343, 9.783], [-1.525, 2.651, 9.791], [-3.097, 0.005, 9.8], [-4.624, 2.687, 9.803], [-6.17, 1.746, 10.373], [-1.54, 4.44, 10.349], [-1.53, -0.855, 10.379], [-6.111, -3.559, 10.432], [-4.644, -0.917, 10.441], [-3.082, 1.786, 10.428], [-4.656, 4.486, 10.462], [-4.716, 2.603, 12.477], [-1.551, 2.756, 12.518], [-2.968, 5.328, 12.507], [-3.018, 0.003, 12.546], [-0.106, 0.161, 12.826], [-5.975, -0.031, 12.86], [-4.564, -2.713, 13.263], [-2.463, -1.57, 15.08], [-6.716, -1.559, 15.208], [-6.101, 2.774, 15.219], [-3.408, 3.549, 15.237], [-1.261, 1.045, 15.453], [-4.47, 0.406, 15.467], [-1.509, 6.111, 16.572], [-4.582, -2.758, 16.667], [-4.869, 2.276, 18.184], [-3.647, 4.799, 18.099], [-5.49, -0.474, 18.155], [-6.117, -4.738, 18.172], [-2.662, -0.313, 18.159], [-1.557, 2.916, 18.148], [-4.554, -2.801, 19.631], [-1.514, 6.078, 19.561], [-6.086, 2.715, 21.079], [-4.541, 0.363, 20.944], [-3.396, 3.59, 21.043], [-6.716, -1.593, 21.012], [-2.474, -1.535, 21.069], [-1.18, 0.975, 21.082], [-1.559, 6.066, 22.44], [-4.575, -2.838, 22.755]]}}], "notes_on_the_results": {"notes": ["the search could add or remove atoms at the chemical potentials given, as if from a reservoir, and the interface energy includes what that gained; had the two crystals been their only source, with pure elements left over, the same cells would give 1.64 J/m², or less if those elements reacted in turn"]}, "run_times": ["structure search with the learned potential PET-MAD (170 atoms): 648 s on 16 vCPUs (AMD EPYC).", "r²SCAN relaxation in our DFT code (170 atoms): 265 s on 16 vCPUs (AMD EPYC).", "r²SCAN single point in our DFT code (170 atoms): 1,225 s on 16 vCPUs (AMD EPYC)."]}